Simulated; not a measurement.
{"formula": "Cu2InSn2", "space_group": "C2/c", "property": "relaxed structure and formation energy", "method": {"name": "r²SCAN", "program": "dft", "known_error": "On alloys and other crystals with few anions or none in our tests, it missed measured formation enthalpies by 0.05 eV per atom and volumes by 1.5% on average. Its competing phases and elements may have used any of our builds. Put on one zero, their energies agreed within 0.13 meV per atom in nine of ten, but about one magnetic run in fifty ended in another state."}, "notes": ["The values with spin–orbit coupling rest on a further run, with no atom moved. All the others leave it out.", "The hull is built from a list of measured and predicted phases of these elements, in the same method. Most of those were relaxed by a learned potential and then loosely by DFT, which in a few left the potential's cell as it was.", "In our tests the cohesive energies of 22 transition metals missed by 0.4 eV per atom on average, and a compound carries its elements' errors in proportion.", "The states at the Fermi level are averaged over about 0.1 eV.", "The formation energy is relative to fcc Cu, tetragonal In and grey Sn.", "Our list of phases has no other structure of this formula, so none was compared.", "r²SCAN puts grey tin, the reference for Sn, about 0.1 eV per atom too far below white tin, the metal (against the real difference in Mehl et al., arXiv:2010.07168). So a metal's formation energy can be about 0.1 eV too high for each Sn atom, as our fit to measured intermetallics also finds, with a wide scatter. That changes its energy above the hull only where elemental Sn is a competing phase."], "values": {"formation_energy_eV_per_atom": 0.075, "energy_above_hull_meV_per_atom": 100, "cohesive_energy_eV_per_atom": 3.27, "band_gap_eV": 0.0, "states_at_fermi_level_per_eV_per_atom": 0.3, "unenhanced_sommerfeld_coefficient_mJ_per_K2_per_mol_of_atoms": 0.71, "density_g_per_cm3": 7.6, "volume_Å3_per_atom": 20.94, "magnetic_order": "none", "formation_energy_with_spin_orbit_eV_per_atom": 0.076, "band_gap_with_spin_orbit_eV": 0.0, "states_at_fermi_level_with_spin_orbit_per_eV_per_atom": 0.3, "dimensions_of_bonding": 3, "is_polar": false, "nearest_neighbours_Å": {"Cu–Cu": 2.49, "Cu–Sn": 2.58, "Cu–In": 2.63}, "neighbours": {"Cu": "1 Cu at 2.49 Å, 4 Sn at 2.58 to 2.70 Å and 2 In at 2.63 and 2.72 Å", "In": "4 Cu (2 at 2.63 and 2 at 2.72 Å) and 2 Sn at 3.39 Å", "Sn": "4 Cu at 2.58 to 2.70 Å and 1 In at 3.39 Å"}, "shortest_distances_of_other_pairs_Å": {"Sn–Sn": 3.49, "In–In": 3.59}, "lowest_mixture_of_other_formulas": [{"formula": "Cu7In3", "space_group": "P-1", "share_of_atoms": 0.421, "formation_energy_eV_per_atom": -0.038, "structure_is_from": "the Materials Project"}, {"formula": "Sn", "share_of_atoms": 0.4}, {"formula": "Cu10In7", "space_group": "C2/m", "share_of_atoms": 0.179, "formation_energy_eV_per_atom": -0.051, "structure_is_from": "the Materials Project"}], "energy_above_that_mixture_meV_per_atom": 100}, "structure": {"cell": {"a": 11.489, "b": 6.748, "c": 6.631, "beta": 125.44}, "sites": [["Cu", "8f", 0.078, 0.2444, 0.48], ["In", "4e", 0, 0.6024, 0.25], ["Sn", "8f", 0.178, 0.0818, 0.2368]], "relaxed_in": "r²SCAN", "before_relaxation": {"source": "a calculated one from the Alexandria database", "space_group": "C2/c", "cell": {"a": 11.412, "b": 6.446, "c": 6.914, "beta": 122.35}, "sites": [["Cu", "8f", 0.0601, 0.2006, 0.4661], ["In", "4e", 0, 0.5946, 0.25], ["Sn", "8f", 0.2064, 0.0971, 0.2659]]}}, "notes_on_the_results": {"notes": ["DFT reaches this structure both by itself and after a learned potential has taken the relaxation's first steps. No distortion of lower symmetry was looked for, except any that an order of spins or orbitals brings, so the crystal may be unstable against one.", "No lower state came from starting with parallel spins."]}, "run_times": {"relaxation_and_ground_state": ["The learned potential PET-MAD, first guess at the structure, which DFT may not use (10 atoms): 14 s on 4 vCPUs (AMD EPYC).", "r²SCAN single point, 3 runs (10 atoms): from 11 s (162 k-points, light settings) to 15 s (48 k-points, spin-polarised) on 4 vCPUs, summing to 40 s.", "r²SCAN single point, 3 runs (10 atoms): from 8 s (162 k-points, spin-polarised, light settings) to 9 s (432 k-points) on 16 vCPUs (AMD EPYC), summing to 26 s.", "r²SCAN relaxation, 3 runs (10 atoms): from 10 s (72 k-points, 7 steps) to 21 s (432 k-points, 5 steps) on 16 vCPUs (AMD EPYC), summing to 45 s.", "r²SCAN relaxation (10 atoms, 4×4×4 k-mesh, 4 steps): 15 s on 4 vCPUs (AMD EPYC).", "r²SCAN single point with band energies (10 atoms, 6×6×6 k-mesh, bands at 282 k-points): 20 s on 16 vCPUs (AMD EPYC).", "r²SCAN single point with density of states (10 atoms, 105 k-points, 840-point k-mesh for the density of states): 13 s on 16 vCPUs (Intel Xeon).", "r²SCAN+SOC single point with density of states (10 atoms, 105 k-points, 840-point k-mesh for the density of states): 39 s on 16 vCPUs (AMD EPYC).", "Together these used 43 vCPU-minutes."]}}